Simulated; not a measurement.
{"formula": "In2Sn2O7", "space_group": "Fd-3m", "property": "spin–orbit splittings at the band edges", "method": {"name": "r²SCAN with spin–orbit coupling", "program": "dft", "known_error": "In our tests on 11 semiconductors with no atom heavier than tellurium, r²SCAN's split-off energies were typically 5% under the measured ones (in Carrier and Wei, arXiv:cond-mat/0403409), while its gaps are usually too narrow, and its spin splittings have had only one test against measurement (Sakano et al., arXiv:1205.3005)."}, "notes": ["The bands, and so the gap, were made self-consistent with spin–orbit coupling, with no atom moved.", "The crystal has an inversion, which with time reversal keeps every level twofold, so no band's spins are split.", "The remaining notes are on the crystal's structure and ground state.", "The gap of an oxide of Zn, Cd, In or tetravalent Sn in r²SCAN is often half the real one."], "structure": {"origin_choice": 2, "cell": {"a": 10.235}, "sites": [["In", "16c", 0, 0, 0], ["Sn", "16d", 0.5, 0.5, 0.5], ["O", "8a", 0.125, 0.125, 0.125], ["O", "48f", 0.4087, 0.125, 0.125]], "relaxed_in": "r²SCAN", "starting_structure": "a calculated one from the Alexandria database"}, "values": {"r²SCAN_gap_without_the_coupling_eV": 1.08, "r²SCAN_gap_with_the_coupling_eV": 1.07, "valence_top_at": "Γ", "conduction_bottom_at": "Γ", "valence_split_off_energy_eV": 0.023, "valence_spin_splitting_meV": 0, "valence_spin_splitting_coefficient_α_eV_Å": 0, "conduction_spin_splitting_meV": 0, "conduction_spin_splitting_coefficient_α_eV_Å": 0}, "ground_state": {"method": "r²SCAN", "program": "dft", "energy_above_hull_meV_per_atom": 100, "magnetic_order": "none"}, "notes_on_the_results": {"notes": ["Without the coupling, the valence edge at Γ is a threefold level. With it, the edge there is twofold, counting spins, and a fourfold level lies 23 meV lower, which is the split-off energy. The coupling has the reverse of its sign in p orbitals, so papers often give this energy a minus sign.", "Without the coupling, the conduction edge isn't a threefold level that lies clear of the other bands, so it gets no split-off energy."]}, "run_times": {"this_property": ["r²SCAN+SOC single point with band energies (22 atoms, 4×4×4 k-mesh, with a search for the band edges over many further k-points): 15 s on 16 vCPUs (AMD EPYC)."]}}